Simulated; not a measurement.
{"formula": "RbGdMnO3", "space_group": "Cmcm", "property": "refractive index and optical absorption", "method": {"name": "r²SCAN+U by independent particles, moved to HSE06's gap, without excitons, local fields, phonons or spin–orbit coupling", "program": "dft", "known_error": "We have no test on magnets, and in our tests on 54 other crystals with direct gaps over 1.2 eV, it missed the refractive index measured below the gap by 3% on average."}, "notes": ["In a magnet one shift for all transitions is crude, and those within an ion's own shell, which colour many such crystals, are missing. r²SCAN+U misplaces the f levels of Gd, so the transitions from or to them are unreliable.", "The onsets share the error of HSE06's gap. In our tests on 44 magnetic insulators of 3d metals, HSE06 missed the measured gap, mostly an edge of absorption, by 0.7 eV on average, and was usually too wide.", "The remaining notes are on the crystal's structure and ground state.", "In our tests on oxides, the gap in r²SCAN with a U missed measured ones by 0.5 eV on average, and was about as often too wide as too narrow.", "r²SCAN+U can choose the wrong magnetic order, or give one to a crystal that really has none."], "caution": "The crystal's structure or ground state is in some doubt; see the notes after the results.", "values": {"refractive_index_at_long_wavelengths": 1.85, "electronic_permittivity": 3.42, "refractive_index_at_589_nm": 1.9, "refractive_index_at_589_nm_by_polarisation": {"along a": 1.94, "along b": 1.83, "along c": 1.93}, "birefringence_at_long_wavelengths": 0.097, "birefringence_at_589_nm": 0.107, "abbe_number": 24, "onset_of_direct_absorption_at_1_per_μm_eV": 3.33, "onset_above_band_gap_eV": 0.59, "onset_of_direct_absorption_at_10_per_μm_eV": 4.65, "direct_absorption_at_589_nm_per_μm": 0, "efficiency_of_an_ideal_solar_cell_0.5_μm_thick_by_direct_absorption_percent": 1.6}, "structure": {"cell": {"a": 3.605, "b": 13.244, "c": 9.304}, "sites": [["Rb", "4c", 0, 0.2975, 0.25], ["Gd", "4a", 0, 0, 0], ["Mn", "4c", 0, 0.5723, 0.25], ["O", "4c", 0, 0.9785, 0.25], ["O", "8f", 0, 0.3935, 0.5464]], "relaxed_in": "r²SCAN+U (U = 1.7 eV on Mn)", "starting_structure": "a calculated one from the Open Quantum Materials Database"}, "ground_state": {"method": "r²SCAN+U", "program": "dft", "energy_above_hull_meV_per_atom": 108, "magnetic_order": "antiferromagnetic", "kind_of_order_is_decided_in_this_method": false}, "notes_on_the_results": {"notes": ["Every transition is moved up by 0.72 eV, which makes the least direct gap 3.09 eV, as in HSE06. The band gap in HSE06 is 2.73 eV, and without phonons nothing is absorbed between the two.", "The transition across r²SCAN+U's least direct gap is forbidden or nearly so: its Kane energy 2|p|²/m is under 0.01 eV. The first transition at that point whose mean Kane energy is 1 eV or more lies 2.39 eV higher.", "Some polarisation reaches 1 per μm at 3.28 eV, and at 4.02 eV all of them do, a spread of 0.74 eV. By axis, it is first reached at 3.46 eV along a, 3.28 eV along b and 4.02 eV along c.", "Up to 10 eV, the mean ε₂, smoothed by 0.1 eV, has a peak of 3.4 at 7.5 eV.", "Sunlight (AM1.5G) offers 3.7 mA/cm² above the band gap of 2.73 eV, of which a film 500 nm thick on a mirror, with no reflection at its front, absorbs 0.7 by direct transitions. With only the radiative loss of a perfect absorber with that gap, a film's efficiency would be 1.6%. With so indirect a gap a real film also absorbs with a phonon's help, as silicon does, and could be far more efficient.", "The remaining notes are on the crystal's structure and ground state.", "The magnetic order is undecided, since the lowest states are too close to rank with confidence.", "The gap depends on the order: in r²SCAN+U and on the same k-points, another state, with a net moment of 2.0 μB per formula unit, has a gap that is 0.15 eV narrower."]}, "run_times": {"this_property": ["HSE06 single point with band energies (24 atoms, 24 k-points, bands at 5 k-points, spin-polarised): 37 s on 16 vCPUs (AMD EPYC).", "r²SCAN+U single point with independent-particle optics (24 atoms, 80 k-points, 20-point k-mesh for the optics, 276 bands, k·p interpolation between the k-points, spin-polarised): 2.8 min on 16 vCPUs (Intel Xeon).", "r²SCAN+U single point with independent-particle optics (24 atoms, 80 k-points, 1 k-point for the optics, 106 empty bands, spin-polarised): 1.8 min on 16 vCPUs (Intel Xeon).", "Together these used 83 vCPU-minutes."]}}